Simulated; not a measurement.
{"fragment": "BH2", "formula": "BH2", "face": "Pt(111)", "about": "Part of a network of reactions for the thermal atomic layer deposition of Pt on itself. The slab was cut from the crystal at rev-vdW-DF2's lattice (a = 3.954 Å), and is 6.8 Å thick, with its lowest 50% of atoms held. In rev-vdW-DF2's tests of this slab with Cl, CO and an adatom, a finer k-mesh than the energies' moved an energy of adsorption by up to 0.02 eV (1.5%), a wider cell (where the site was the same) by 0.03 eV (1.7%), and more held layers by 0.04 eV (2.7%), where the percentages are of those energies' mean size.", "method": "Plane-wave PAW DFT. rev-vdW-DF2 made the structures and vibrations, from starts that learned potentials proposed, and r²SCAN+rVV10, optB88-vdW and RPBE are single points on those structures. optB88-vdW is close kin to rev-vdW-DF2, so their agreement shows little, and RPBE has no dispersion, so it binds large fragments too weakly. A star marks what is adsorbed. Each fragment is alone in its cell on a clean face, where a film that grows is crowded and rough. Energies are electronic, with no zero-point energy unless they say so. The slab is Pt76, with its lowest 38 atoms held, in a cell of 1.29 nm² by 22.5 Å, with a dipole correction. Its k-mesh is 2×2 shifted for structures and 3×3 shifted for energies, which are extrapolated from a Gaussian smearing of 0.2 eV. Each energy had a search for lower electronic states. rev-vdW-DF2's also tested for a magnet, and the other methods have spin only where it found one. Free molecules and solids were relaxed in rev-vdW-DF2 too, in cells and meshes of their own, and each method has one cutoff for them and the slab. Atoms count as bonded within 1.22 times the sum of their covalent radii plus 0.1 Å, and hollows of different stacking aren't told apart. Wavenumbers are with the slab held still, so by the reduced mass the stretch of a bond to one of its atoms is too low, by up to about half where that atom is much the lighter.", "search": "The learned potential PET-MAD relaxed 32 starts, which were made by docking it at random sites. It then tried 16 changes to the lowest. Another learned potential relaxed 96 more starts. DFT relaxed 2 of the proposed structures.", "known_errors": ["Against 9 binding energies of H, O and small molecules on Ru, Rh and Ir, derived from measurements, the mean absolute error was 0.33 eV (29% of the mean size) in rev-vdW-DF2, 0.49 (43%) in r²SCAN+rVV10, 0.33 (29%) in optB88-vdW and 0.29 (25%) in RPBE. In rev-vdW-DF2, all of them were too strong. RPBE's error is mostly that of NH₃ and two alkanes, which it binds too weakly or not at all. In rev-vdW-DF2, 7 differences between them of over 0.2 eV (0.61 on average) were 25% off, and 100% had the right sign. So rev-vdW-DF2 missed our pass mark (0.2 eV and 25%, with differences under 50% off and 85% right in sign). Trends between faces are barely tested. No measured case had a halogen, a precursor or a large ligand, or was on Mo or a compound.", "A random 75 early fragments were searched again, about three times as hard and from another seed. In rev-vdW-DF2 that found a state over 0.1 eV lower (3% of a mean formation energy) in 6 of them, by at most 0.8 eV. The larger ones among them had had about 50 to 65 starts on PET-MAD, where later ones have 112."], "first_starts_that_became_something_else_on_PET-MAD": {"BH* + H*": 24}, "formation_energy_eV": {"reaction": "BH3(g) → BH2* + 0.5 H2(g)", "rev-vdW-DF2": -2.07, "r²SCAN+rVV10": -2.43, "optB88-vdW": -1.83, "RPBE": -1.51, "range": "0.92 eV, 47% of their mean size (0.60 eV without RPBE)", "signs": "agree"}, "in_rev-vdW-DF2": {"bonded": "B to 3 Pt; H to 1 Pt (×2)", "bonds_to_the_slab_Å": {"B1–Pt(s)": [2.02, 2.09, 2.09], "H2–Pt(s)": [1.8], "H3–Pt(s)": [1.8]}, "own_bonds_Å": {"B1–H2": 1.34, "B1–H3": 1.34}, "bader_charge_e": 0.36, "bader_charges_e": {"B1": 0.92, "H2": -0.28, "H3": -0.28}, "work_function_eV": {"clean": 5.95, "with_it": 5.74}, "d_band_centre_of_the_bonded_atoms_when_clean_eV": -2.18, "largest_move_of_a_slab_atom_Å": 0.2, "wavenumbers_cm-1": "382 405 472 490 569 629 1003 1754 1795", "structure_Å": "B1 0.00 0.00 1.21; H2 1.20 0.05 1.80; H3 -0.78 0.92 1.80; Pt(s) -0.66 -1.54 0.09; Pt(s) -1.08 1.40 0.09; Pt(s) 1.76 0.17 0.09"}, "doubts": ["Some of these results are doubtful; see the notes after them."], "notes_on_the_results": {"doubts": ["In DFT 1 of its 2 starts didn't stay whole, and the lowest of those became BH* + H*, so this minimum may be a high and short-lived one, whose energy is no guide to how strongly the face binds it."]}, "run_times": ["a search for a fragment's poses with the learned potential PET-MAD (79 atoms): 192 s on 16 vCPUs (Intel Xeon).", "relaxations with a learned potential, and not DFT (79 atoms): 12 s on one shared H100.", "rev-vdW-DF2 relaxation of a slab, 3 runs (76 to 79 atoms): 85 to 329 s each on 16 vCPUs (AMD EPYC, Intel Xeon).", "rev-vdW-DF2 single point on a slab, with a search for lower electronic states, 3 runs (76 to 79 atoms): 46 to 564 s each on 16 vCPUs (AMD EPYC, Intel Xeon).", "r²SCAN+rVV10 single point on a slab, with a search for lower electronic states, 2 runs (76 to 79 atoms): 208 to 268 s each on 16 vCPUs (AMD EPYC).", "optB88-vdW single point on a slab, with a search for lower electronic states, 2 runs (76 to 79 atoms): 71 to 89 s each on 16 vCPUs (AMD EPYC).", "RPBE single point on a slab, with a search for lower electronic states, 2 runs (76 to 79 atoms): 72 to 78 s each on 16 vCPUs (AMD EPYC).", "rev-vdW-DF2 force constants of an adsorbate by finite differences in the DFT code (79 atoms): 585 s on 16 vCPUs (Intel Xeon)."]}